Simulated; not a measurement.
{"formula": "MgCdGe2O6", "space_group": "C2/c", "property": "refractive index and optical absorption", "method": {"name": "r²SCAN by independent particles, moved to HSE06's gap, without excitons, local fields, phonons or spin–orbit coupling", "program": "dft", "known_error": "In our tests on 54 crystals with direct gaps over 1.2 eV, it missed the refractive index measured below the gap by 3% on average, while Abbe numbers were about a quarter too high, and absorption near the edge was often only half the measured."}, "notes": ["The onsets share the error of HSE06's gap. In our tests on 31 oxides and halides of Zn, Cd, Ga, In, Ge, Sn or Sb, HSE06's gap was nearly always narrower than the measured one, by 0.55 eV on average.", "The remaining notes are on the crystal's structure and ground state.", "The gap in r²SCAN is typically 20 to 30% too narrow, by our tests."], "structure": {"cell": {"a": 9.816, "b": 9.466, "c": 5.238, "beta": 99.63}, "sites": [["Mg", "4e", 0, 0.2242, 0.25], ["Cd", "4e", 0, 0.5948, 0.25], ["Ge", "8f", 0.1966, 0.091, 0.7817], ["O", "8f", 0.1125, 0.225, 0.6035], ["O", "8f", 0.1238, 0.3963, 0.1577], ["O", "8f", 0.1446, 0.068, 0.0956]], "relaxed_in": "r²SCAN", "starting_structure": "a calculated one from the Alexandria database"}, "values": {"refractive_index_at_long_wavelengths": 1.81, "electronic_permittivity": 3.28, "refractive_index_at_589_nm": 1.84, "refractive_index_at_589_nm_by_polarisation": {"at 19° from a": 1.82, "along b": 1.84, "at 29° from c": 1.85}, "birefringence_at_long_wavelengths": 0.031, "birefringence_at_589_nm": 0.029, "abbe_number": 39, "onset_of_direct_absorption_at_1_per_μm_eV": 4.05, "onset_above_band_gap_eV": 0.31, "onset_of_direct_absorption_at_10_per_μm_eV": 5.33, "direct_absorption_at_589_nm_per_μm": 0, "efficiency_of_an_ideal_solar_cell_0.5_μm_thick_by_direct_absorption_percent": 0.0}, "ground_state": {"method": "r²SCAN", "program": "dft", "energy_above_hull_meV_per_atom": 30, "magnetic_order": "none"}, "notes_on_the_results": {"notes": ["Every transition is moved up by 1.12 eV, which makes the least direct gap 3.92 eV, as in HSE06. The band gap in HSE06 is 3.73 eV, and without phonons nothing is absorbed between the two.", "The transition across r²SCAN's least direct gap, at Γ, is allowed: its Kane energy 2|p|²/m is 1.08 eV, as a mean over polarisations.", "Some polarisation reaches 1 per μm at 3.94 eV, and at 4.67 eV all of them do, a spread of 0.74 eV. The first polarisation lies at 27° from a and the last at 33° from c, 86° apart."]}, "run_times": {"this_property": ["HSE06 single point with band energies (20 atoms, 48 k-points, bands at 3 k-points): 58 s on 16 vCPUs (Intel Xeon).", "r²SCAN single point with independent-particle optics (20 atoms, 75 k-points, 149 bands, k·p interpolation between the k-points): 2.2 min on 4 vCPUs (Intel Xeon).", "r²SCAN single point with independent-particle optics (20 atoms, 75 k-points, 1 k-point for the optics, 31 empty bands): 44 s on 4 vCPUs (Intel Xeon).", "Together these used 27 vCPU-minutes."]}}